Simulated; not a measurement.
{"formula": "Ca2ZnSi2O7", "space_group": "P-42_1m", "property": "Seebeck coefficient against doping and temperature", "of": {"carriers": "electrons"}, "method": {"name": "Boltzmann equation at a constant relaxation time, on r²SCAN's bands with spin–orbit coupling", "program": "The DFT code and BoltzTraP2 26.3.1"}, "notes": ["BoltzTraP2 interpolated the bands from 71 k-points that symmetry leaves distinct, and misses further points near the edges by about 2 meV.", "Each mass is that of one parabolic band with as many electrons and the same conductivity or Seebeck coefficient.", "The values without an axis are for grains of all orientations side by side.", "While one sign of carrier conducts, the coefficient depends on how the relaxation time changes with energy, and not on its length. The second set of values has scattering in proportion to the density of states, which in doped crystals missed measurements by more, nearly always falling short, and sometimes had the wrong sign.", "The highest power factor is sought among the dopings of 10¹⁷ to 10²¹ per cm³ that give the coefficient the carriers' own sign, and leave the Fermi level within 0.5 eV of the gap.", "Doping only moves the Fermi level in the static crystal's bands, which is crude at 10²¹ per cm³. Phonon drag and polarons are left out, and whether the crystal can be so doped or so heated isn't calculated.", "The remaining notes are on the crystal's structure and ground state.", "The gap in r²SCAN is typically 20 to 30% too narrow, by our tests."], "caution": "Some of these results are doubtful; see the notes after them.", "values": {"net_doping_per_cm3": [1e+18, 1e+19, 1e+20, 1e+21], "seebeck_coefficient_microvolt_per_K": {"300 K": [-399, -209, -67, null], "600 K": [-490, -294, -121, null], "900 K": [-543, -347, -163, null]}, "seebeck_coefficient_with_scattering_by_density_of_states_microvolt_per_K": {"300 K": [-350, -166, -42, null], "600 K": [-440, -247, -84, null], "900 K": [-492, -296, -119, null]}, "seebeck_coefficient_by_axis_microvolt_per_K": {"a": {"300 K": [-399, -209, -67, null], "600 K": [-490, -294, -121, null], "900 K": [-544, -347, -164, null]}, "c": {"300 K": [-399, -209, -66, null], "600 K": [-489, -294, -121, null], "900 K": [-543, -346, -163, null]}}, "conductivity_over_relaxation_time_1e18_per_ohm_m_s": {"300 K": [0.058, 0.57, 5.5, null], "600 K": [0.056, 0.56, 5.4, null], "900 K": [0.054, 0.54, 5.2, null]}, "conductivity_over_relaxation_time_by_axis_1e18_per_ohm_m_s": {"a": {"300 K": [0.061, 0.6, 5.8, null], "600 K": [0.059, 0.59, 5.7, null], "900 K": [0.057, 0.57, 5.5, null]}, "c": {"300 K": [0.052, 0.51, 4.9, null], "600 K": [0.05, 0.5, 4.8, null], "900 K": [0.048, 0.48, 4.7, null]}}, "fermi_level_above_the_conduction_band_bottom_eV": {"300 K": [-0.05, 0.02, 0.15, null], "600 K": [-0.16, -0.04, 0.14, null], "900 K": [-0.3, -0.11, 0.12, null]}, "conductivity_mass_in_electron_masses": {"300 K": [0.49, 0.49, 0.52, null], "600 K": [0.5, 0.51, 0.53, null], "900 K": [0.52, 0.52, 0.54, null]}, "seebeck_mass_in_electron_masses": {"300 K": [0.48, 0.48, 0.49, null], "600 K": [0.49, 0.49, 0.49, null], "900 K": [0.49, 0.49, 0.5, null]}, "highest_power_factor_over_relaxation_time_1e10_W_per_m_K2_s": {"300 K": 2.9, "600 K": 7.9, "900 K": 14}, "doping_at_that_power_factor_per_cm3": {"300 K": 3e+19, "600 K": 8e+19, "900 K": 2e+20}, "seebeck_coefficient_at_that_power_factor_microvolt_per_K": {"300 K": -129, "600 K": -136, "900 K": -135}, "gap_of_these_bands_eV": 4.73}, "structure": {"cell": {"a": 7.81, "c": 4.992}, "sites": [["Ca", "4e", 0.1681, 0.6681, 0.4967], ["Zn", "2a", 0, 0, 0], ["Si", "4e", 0.359, 0.859, 0.066], ["O", "2c", 0, 0.5, 0.8167], ["O", "4e", 0.3584, 0.8584, 0.746], ["O", "8f", 0.0823, 0.1852, 0.7796]], "relaxed_in": "r²SCAN", "starting_structure": "a measured one from the Crystallography Open Database"}, "ground_state": {"method": "r²SCAN", "program": "dft", "energy_above_hull_meV_per_atom": 8, "magnetic_order": "none"}, "notes_on_the_results": {"notes": ["The bands have a gap of 4.73 eV, against a gap of 4.73 eV without spin–orbit coupling.", "Within 0.3 eV of their bottom, the conduction bands have minima at Γ (one valley).", "A null Seebeck coefficient at one doping is where the Fermi level would lie over 0.5 eV beyond the gap, which wasn't calculated."], "on_the_method": {"known_error": "In our only tests with gaps over 1 eV in r²SCAN, on three oxides and TiCoSb, whose gaps reach 2.2 eV, it fell short of all 14 measured coefficients, typically by a third."}}, "run_times": {"this_property": ["r²SCAN+SOC single point with band energies, 3 runs (24 atoms, 45 k-points): from 44 s (bands at 17 k-points) to 74 s (bands at 70 k-points) on 16 vCPUs (AMD EPYC), summing to 2.7 min.", "BoltzTraP2, band interpolation and Boltzmann transport (24 atoms, 32 bands, 71 irreducible k-points): 6 s on 4 vCPUs (Intel Xeon).", "BoltzTraP2, band interpolation and search for valleys (24 atoms, 32 bands, 71 irreducible k-points): 2 s on 4 vCPUs (Intel Xeon).", "Together these used 44 vCPU-minutes."]}}